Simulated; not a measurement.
{"formula": "BaAgSnTe3", "space_group": "P2_1/m", "property": "Bader charges", "method": {"name": "r²SCAN+rVV10, with Bader's analysis of the density", "program": "our DFT code", "known_error": "In our tests on over 100 crystals, our DFT code's and VASP's mean charges of an element differed by 0.01 e in the median, and by about 0.3 e at most, in perchlorates, where our DFT code's match a calculation with all the electrons."}, "notes": ["Sites are numbered by element in the order of the structure's list, and are given only where an element's atoms differ by 0.05 e or more.", "A Bader charge is not an oxidation state: in a salt it's usually smaller, and in an alloy it also counts how the atoms share the space.", "Our own script averages the atoms' charges, and gives any maximum of the density on a bond between two like atoms of a non-metal or metalloid to those atoms.", "Electrons between the atoms, as in an electride, count as an atom's unless the density has a maximum there.", "The values leave out spin–orbit coupling."], "values": {"mean_charges_e": {"Ag": 0.05, "Ba": 1.38, "Sn": 0.83, "Te": -0.75}, "charges_of_unlike_sites_e": {"Te1": -0.83, "Te2": -0.79, "Te3": -0.64}, "mean_basin_volumes_Å3": {"Ag": 20.9, "Ba": 28.6, "Sn": 22.9, "Te": 41.3}}, "structure": {"cell": {"a": 9.136, "b": 4.545, "c": 9.788, "beta": 104.85}, "sites": [["Ag", "2e", 0.0689, 0.25, 0.08], ["Ba", "2e", 0.1867, 0.25, 0.7541], ["Sn", "2e", 0.6633, 0.25, 0.6395], ["Te", "2e", 0.1135, 0.25, 0.3795], ["Te", "2e", 0.5544, 0.25, 0.3238], ["Te", "2e", 0.7492, 0.25, 0.9604]], "relaxed_in": "r²SCAN+rVV10", "starting_structure": "a calculated one from the Alexandria database"}, "ground_state": {"method": "r²SCAN+rVV10", "program": "our DFT code", "energy_above_hull_meV_per_atom": 56, "magnetic_order": "none"}, "run_times": {"this_property": ["Our DFT code, r²SCAN+rVV10 single point with Bader charges (12 atoms, 240 k-points): 20 s on 16 vCPUs (AMD EPYC)."]}}